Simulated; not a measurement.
{"formula": "Rb2CuAsO4", "space_group": "P2_1/m", "property": "orbital make-up of the electronic states", "method": {"name": "r²SCAN, with Löwdin's projections of the states", "program": "our DFT code", "known_error": "In our tests on 61 crystals, our DFT code and VASP agreed within 0.05 eV on a centre and 1 point on a share nine times in ten, but another choice of orbitals often changes a share by 10 to 60% of itself, and typically moves a centre by 0.1 eV, or by 0.3 for an early metal's d and 0.7 for a metal's p."}, "notes": ["Our DFT code projects the states on free atoms' orbitals, made orthogonal by Löwdin's method, and our own script averages over energy, so counts and shares are approximate.", "A shell's centre is the mean energy of the middle 80% of its filled states, over all its element's atoms, and its marks are the means around their 10% and 90% points. Its count includes its share of the bonds, so a formally empty shell has one too.", "What a shell has below the lowest energy that is counted, as in the 2s bands of N, O and F, is left out, so its count can be short.", "Energies are from the valence-band top, and states are counted down to −12 eV, or −17 for Rb 4p and As 4s. A shell may have gaps between its marks, so its centre is a mean and needn't be a level. Weight in a distant band can pull a mark far out, and the centre too.", "The shares of the highest filled and the lowest empty state are means over any states that are degenerate with them. Those within 0.3 eV can differ, since a flatter band nearby can outweigh that state.", "These states are calculated without spin–orbit coupling, which would split Rb 4p.", "The remaining notes are on the crystal's structure and ground state.", "r²SCAN binds monovalent Cu in oxides too weakly against divalent Cu and the metal, by about 0.1 eV for each Cu atom in our test against measurement. So it makes Cu₂O unstable against CuO and Cu, though the real one is stable.", "r²SCAN puts Cu's and Ag's filled d levels too high, so such a compound's gap is typically 0.8 to 1.5 eV too narrow, and can close."], "caution": "Some of these results are doubtful; see the notes after them.", "structure": {"cell": {"a": 6.267, "b": 6.025, "c": 8.076, "beta": 98.37}, "sites": [["Rb", "2e", 0.191, 0.25, 0.526], ["Rb", "2e", 0.5392, 0.25, 0.1687], ["Cu", "2a", 0, 0, 0], ["As", "2e", 0.7365, 0.25, 0.7209], ["O", "2e", 0.5142, 0.25, 0.8137], ["O", "2e", 0.6897, 0.25, 0.5116], ["O", "4f", 0.1097, 0.5172, 0.221]], "relaxed_in": "r²SCAN", "starting_structure": "a guess, made by putting other elements into another crystal's structure, and relaxing or resizing it with learned potentials"}, "values": {"filled_shells": {"Rb 4p": {"electrons_per_atom": 6.0, "centre_eV": -10.48, "lower_mark_eV": -10.7, "upper_mark_eV": -10.1}, "Cu 3d": {"electrons_per_atom": 9.6, "centre_eV": -1.34, "lower_mark_eV": -3.3, "upper_mark_eV": -0.6}, "As 4s": {"electrons_per_atom": 0.5, "centre_eV": -9.36, "lower_mark_eV": -10.0, "upper_mark_eV": -8.3}, "As 4p": {"electrons_per_atom": 1.2, "centre_eV": -5.81, "lower_mark_eV": -7.0, "upper_mark_eV": -3.7}, "O 2p": {"electrons_per_atom": 5.1, "centre_eV": -3.64, "lower_mark_eV": -6.9, "upper_mark_eV": -1.9}}, "shares_within_0.3_eV_of_the_valence_band_top_percent": {"Cu 3d": 70, "O 2p": 15, "the rest": 15}, "shares_within_0.3_eV_of_the_conduction_band_bottom_percent": {"Cu 3d": 15, "O 2p": 15, "As 4s": 5, "the rest": 65}, "shares_of_the_highest_filled_state_percent": {"Cu 3d": 72, "O 2p": 15, "the rest": 13}, "shares_of_the_lowest_empty_state_percent": {"Cu 3d": 16, "O 2p": 12, "As 4s": 4, "the rest": 67}}, "ground_state": {"method": "r²SCAN", "program": "our DFT code", "energy_above_hull_meV_per_atom": 1, "magnetic_order": "none"}, "notes_on_the_results": {"notes": ["The highest energy at which Rb 4p holds most of the states is −10.14 eV, and the next band begins 0.50 eV above that.", "The rest of the states lies in shells that aren't named, such as most elements' outer s, or in no orbital, as between the atoms. At the conduction-band bottom it is so large that the named shells are a poor description. Most metals' empty p shells aren't projected on, so their neighbours' counts and shares take in part of that weight."]}, "run_times": {"this_property": ["Our DFT code, r²SCAN single point with density of states (16 atoms, 4×4×4 k-mesh, 567-point k-mesh for the density of states): 36 s on 16 vCPUs (Intel Xeon)."]}}